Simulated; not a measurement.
{"formula": "Ag2RuF8", "space_group": "C2/m", "property": "surface energy and work function", "of": {"face": "(1 0 0)", "termination": "F, with Ag at 0.25 Å beneath it as cut"}, "method": {"name": "r²SCAN on a slab", "program": "dft", "known_error": "In our r²SCAN tests on four faces of Fe and Ni, work functions were 0.25 to 1.0 eV too low, and Fe's mean surface energy matched measurement; other magnets' are untested."}, "notes": ["The slab was started in the crystal's magnetic order, and no other was tried at the face.", "The surface stress is rough: in our test on one face of a metal, it went from 0.8 to 1.9 N/m with the mesh and the thickness.", "The moments are sizes, for each element's outermost atoms, however deep those lie. Each is within a sphere whose radius is about 0.4 of its atom's shortest bond, so a change in that bond at the face changes the value by that alone.", "The cut breaks 6.0 Ag–F (2.26 Å) bonds per nm², for the two new faces together.", "The slab is bare and stoichiometric. A learned potential (PET-OMat) chose its cut and starting positions, from which r²SCAN relaxed it. A reconstruction may have been missed, and no other thickness was tried.", "The remaining notes are on the crystal's structure and ground state.", "Without a U, r²SCAN can turn an insulating oxide or halide with moments into a metal.", "r²SCAN can give a metal moments that are too large, or that the real one lacks, and can choose the wrong order."], "caution": "Some of these results are doubtful; see the notes after them.", "values": {"surface_energy_J_per_m2": 0.18, "work_function_eV": 6.91, "tensile_surface_stress_averaged_over_directions_N_per_m": 0.6, "outer_atoms_move_out_from_slab_middle_A": {"F": 0.04}, "moment_within_spheres_of_topmost_atoms_μB": {"Ru": 1.55}, "their_moment_within_spheres_in_the_crystal_μB": {"Ru": 1.59}}, "structure": {"cell": {"a": 9.942, "b": 7.578, "c": 4.384, "beta": 91.17}, "sites": [["Ag", "4i", 0.3758, 0, 0.2441], ["Ru", "2a", 0, 0, 0], ["F", "4i", 0.1488, 0, 0.271], ["F", "4i", 0.395, 0, 0.7448], ["F", "8j", 0.0859, 0.1765, 0.7785]], "relaxed_in": "r²SCAN", "starting_structure": "a calculated one from the Alexandria database", "slab": {"atoms": 44, "thickness_A": 19.9, "surface_cell": {"a": 4.38, "b": 7.58, "gamma": 90.0}}}, "ground_state": {"method": "r²SCAN", "program": "dft", "energy_above_hull_meV_per_atom": 42, "magnetic_order": "antiferromagnetic", "kind_of_order_is_decided_in_this_method": false}, "notes_on_the_results": {"notes": ["The atoms of so soft a crystal can stay where the learned potential left them, with forces under the limit, so the outer atoms' moves are unsure.", "The remaining notes are on the crystal's structure and ground state.", "The magnetic order is undecided, since the lowest states are too close to rank with confidence.", "The ground state leaves out spin–orbit coupling, which is strong on Ru, and can change or remove the moments, and with them the order and any gap."]}, "run_times": {"this_property": ["The learned potential PET-OMat, first guess at the structure, which DFT may not use (22 atoms): 11 s on 4 vCPUs (AMD EPYC).", "The learned potential PET-OMat, screening and relaxations of candidate slabs, 4 runs: from 91 s (at most 96 atoms, 1 face) to 10 min (at most 96 atoms, 10 faces) on 16 vCPUs (AMD EPYC), summing to 21 min.", "r²SCAN relaxation in a fixed cell, 3 runs (spin-polarised, cell with vacuum): from 6.0 min (66 atoms, 20 k-points, 6 steps) to 22 min (44 atoms, 27 k-points, 13 steps) on 16 vCPUs (Intel Xeon), summing to 34 min.", "r²SCAN single point, 6 runs (spin-polarised): from 35 s (22 atoms, 720 k-points) to 11 min (44 atoms, 65 k-points, cell with vacuum) on 16 vCPUs, summing to 23 min.", "Together these used 21 vCPU-hours.", "These runs were for 3 cuts of its faces together."]}}